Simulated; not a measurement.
{"formula": "Fe2Ni3", "space_group": "Fdd2", "property": "Bader charges", "method": {"name": "r²SCAN, with Bader's analysis of the density", "program": "our DFT code", "known_error": "In our tests on over 100 crystals, our DFT code's and VASP's mean charges of an element differed by 0.01 e in the median, and by about 0.3 e at most, in perchlorates, where our DFT code's match a calculation with all the electrons."}, "notes": ["A Bader charge is not an oxidation state: in a salt it's usually smaller, and in an alloy it also counts how the atoms share the space.", "Our own script averages the atoms' charges, and gives any maximum of the density on a bond between two like atoms of a non-metal or metalloid to those atoms.", "Electrons between the atoms, as in an electride, count as an atom's unless the density has a maximum there.", "The remaining notes are on the crystal's structure and ground state.", "r²SCAN puts the magnetic metals Cr, Fe and Co too low in energy beside many of their compounds, so one that has been made can seem unstable, most of all where that element is among its competing phases.", "r²SCAN can give a metal moments that are too large, or that the real one lacks, and can choose the wrong order."], "structure": {"cell": {"a": 8.454, "b": 11.992, "c": 4.428}, "sites": [["Fe", "16b", 0.0291, 0.1983, 0], ["Ni", "8a", 0, 0, 0.0578], ["Ni", "16b", 0.0457, 0.1013, 0.5313]], "relaxed_in": "r²SCAN", "starting_structure": "a calculated one from the Alexandria database"}, "values": {"mean_charges_e": {"Fe": 0.41, "Ni": -0.27}, "mean_basin_volumes_Å3": {"Fe": 10.6, "Ni": 11.6}}, "ground_state": {"method": "r²SCAN", "program": "our DFT code", "energy_above_hull_meV_per_atom": 95, "magnetic_order": "ferromagnetic"}, "notes_on_the_results": {"notes": ["The remaining notes are on the crystal's structure and ground state.", "Another structure of this formula, one from Alexandria in space group C2/m, lies 54 meV per atom below the crystal."]}, "run_times": {"this_property": ["Our DFT code, r²SCAN single point with Bader charges (10 atoms, 864 k-points, spin-polarised): 1.8 min on 16 vCPUs (AMD EPYC)."]}}